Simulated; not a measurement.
{"formula": "MgCu2Au6", "space_group": "C2/m", "property": "Bader charges", "method": {"name": "r²SCAN, with Bader's analysis of the density", "program": "our DFT code", "known_error": "In our tests on over 100 crystals, our DFT code's and VASP's mean charges of an element differed by 0.01 e in the median, and by about 0.3 e at most, in perchlorates, where our DFT code's match a calculation with all the electrons."}, "notes": ["Sites are numbered by element in the order of the structure's list, and are given only where an element's atoms differ by 0.05 e or more.", "A Bader charge is not an oxidation state: in a salt it's usually smaller, and in an alloy it also counts how the atoms share the space.", "Our own script averages the atoms' charges, and gives any maximum of the density on a bond between two like atoms of a non-metal or metalloid to those atoms.", "Electrons between the atoms, as in an electride, count as an atom's unless the density has a maximum there.", "The values leave out spin–orbit coupling."], "values": {"mean_charges_e": {"Mg": 1.64, "Cu": 0.3, "Au": -0.37}, "charges_of_unlike_sites_e": {"Au1": -0.34, "Au2": -0.14, "Au3": -0.64}, "mean_basin_volumes_Å3": {"Mg": 5.3, "Cu": 12.2, "Au": 19.3}}, "structure": {"cell": {"a": 8.779, "b": 4.084, "c": 8.421, "beta": 105.46}, "sites": [["Mg", "2a", 0, 0, 0], ["Cu", "4i", 0.3242, 0, 0.7694], ["Au", "4i", 0.0016, 0, 0.3185], ["Au", "4i", 0.3333, 0, 0.4435], ["Au", "4i", 0.337, 0, 0.1014]], "relaxed_in": "r²SCAN", "starting_structure": "a calculated one from the Alexandria database"}, "ground_state": {"method": "r²SCAN", "program": "our DFT code", "energy_above_hull_meV_per_atom": 43, "magnetic_order": "none"}, "run_times": {"this_property": ["Our DFT code, r²SCAN single point with Bader charges (9 atoms, 576 k-points): 13 s on 16 vCPUs (AMD EPYC)."]}}